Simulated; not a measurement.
{"formula": "Fr2KScF6", "space_group": "Fm-3m", "property": "band gap under pressure", "method": {"name": "r²SCAN, from cells of slightly less and more volume with the shape and atoms relaxed, at 0 K", "program": "dft", "known_error": "In our tests of r²SCAN on nine mostly stiff crystals without moments, the gap's dE/d ln V was on average 1.0 eV from the measured one and its dE/dP 7 meV per GPa, though a soft crystal's error per GPa can be many times that."}, "notes": ["The slopes leave out spin–orbit coupling, which can change them.", "The remaining notes are on the crystal's structure and ground state.", "Nearly all the compounds of Fr from which the hull is built are copies of like elements' compounds, so a missing competing phase is likelier than usual.", "The gap of a halide in r²SCAN is typically 25 to 35% too narrow, by our tests.", "With spin–orbit coupling a gap in r²SCAN is usually too narrow, so it needn't be nearer the real one than the gap without."], "values": {"gap_slope_with_pressure_meV_per_GPa": 153, "gap_slope_with_log_volume_eV": -5.69, "least_direct_gap_slope_with_log_volume_eV": -6.52, "hydrostatic_bulk_modulus_GPa": 37.2}, "structure": {"cell": {"a": 9.265}, "sites": [["Fr", "8c", 0.25, 0.25, 0.25], ["K", "4a", 0, 0, 0], ["Sc", "4b", 0.5, 0.5, 0.5], ["F", "24e", 0.2813, 0, 0]], "relaxed_in": "r²SCAN", "starting_structure": "a guess, made by putting other elements into another crystal's structure, with its cell estimated from like compounds, by learned potentials and a fit to DFT's volumes"}, "ground_state": {"method": "r²SCAN", "program": "dft", "energy_above_hull_meV_per_atom": 0, "band_gap_eV": 7.49, "band_gap_with_spin_orbit_eV": 7.32, "magnetic_order": "none"}, "notes_on_the_results": {"notes": ["With 2% less and more volume (steps of 0.02 in ln V), and the shape and atoms relaxed, the pressure changes by +0.79 and −0.70 GPa, which is a bulk modulus of 37.2 GPa.", "The r²SCAN gap changes by +113 meV when squeezed and by −114 meV when stretched, so dE/d ln V is −5.69 eV and dE/dP is 153.0 meV per GPa.", "The least direct gap changes by +132 meV when squeezed and by −129 meV when stretched, so its dE/d ln V is −6.52 eV and its dE/dP is 175.4 meV per GPa."]}, "run_times": {"this_property": ["r²SCAN relaxation in a fixed cell, 3 runs (10 atoms, 6×6×6 k-mesh): from 19 s (1 step) to 33 s (3 steps) on 4 vCPUs (Intel Xeon), summing to 85 s.", "r²SCAN single point with band energies, 3 runs (10 atoms, 4×4×4 k-mesh, bands at 24 k-points): 10 to 11 s each on 4 vCPUs (Intel Xeon), summing to 31 s.", "Together these used 7.7 vCPU-minutes."]}}